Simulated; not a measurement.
{"subject": "Segregation of W in place of Al to the Σ5 (310)[001] symmetric tilt boundary of Al3Sc (L12)", "series": ["Guests in place of Al at the Σ5 (310)[001] symmetric tilt boundary of Al3Sc (L12), in which the guest changes", "W in place of Al at the grain boundaries of Al3Sc (L12), in which the boundary changes"], "method": "Plane-wave PAW r²SCAN, at a cutoff of 330 eV, with no spin–orbit coupling, zero-point energy or entropy. The periodic cell has 176 sites and one guest for every 1.06 nm² of the boundary, 8.2 Å from its images. Its size is fixed, and its second boundary, whose atoms are held, is 14.6 Å away. The learned potential PET-MAD proposed forms at the boundary from 97 starts. r²SCAN relaxed 8 of those forms, mostly the likeliest to be lowest. The perfect crystal, in a cell of 108 sites, was searched likewise. Throughout, the perfect crystal included, the guest replaces one Al atom. It may prefer another sort of site, which isn't compared here. A guest beside a vacancy wasn't tried, and a large one may lie lower there. Relaxations ran to 0.015 eV/Å, looser than the program's default, on 4 k-points with a Gaussian smearing of 0.25 eV. Each energy is a single point on 19 k-points, at a smearing of 0.15 eV, with a search for lower electronic states, extrapolated to no smearing. In those the program solves a few k-points and interpolates to the rest, which isn't its default, and the search's trials take a coarser mesh. The other cells' meshes are about as dense. The other methods are such single points on r²SCAN's lowest structures, scaled to their own volume of Al3Sc: PBEsol (330 eV, lengths × 0.9961) and RPBE (330 eV, lengths × 1.0128). Neighbours are an element's atoms up to 1.25 times as far as its nearest. A Bader charge is left out where the program warned that the basins are ill-defined. A segregation energy is a form's energy less that of the guest's lowest form in the perfect crystal, so a negative one means that the boundary binds it. Whether the guest would dissolve or precipitate isn't tested.", "known_errors": "In our tests on 6 cases in conducting compounds, twice the area moved the lowest segregation energy by 0.03 eV on average (3% of the mean size, and at most 0.05 eV), and the change in the work of separation by 0.02 eV on average (2% of the mean size, and at most 0.03 eV). Harder searches on other potentials found a form over 0.05 eV lower, in the bulk or at the boundary, in 1 of 20 random cases, and on the faces in 1 of 20. The wider cells were of NiAl, RuAl and TiN, the searches were in those, ZrN and TaN, and neither had a silicide or an antisite.", "lab_check": "Too few measurements could be compared to pass or fail our segregation energies in conducting compounds. Against the only one, a loosely measured free energy in NiAl, r²SCAN bound the guest too strongly, by 438% of the measured size.", "clean_boundary": {"method": "r²SCAN", "crystal": "L12", "sigma": 5, "disorientation_deg": 36.87, "energy_J_m2": 0.948, "excess_volume_A": 0.36, "work_of_separation_J_m2": 2.34, "roomiest_hole_radius_A": 2.33, "roomiest_hole_radius_in_the_bulk_A": 2.04, "repeat_in_coincidence_cells": 1, "found_by": "A search of 14,203 trials on interatomic potentials, ranked by the learned PET-MAD, varied the grains' slide, the boundary's number of atoms and its repeat, at the crystal's composition. r²SCAN relaxed the lowest candidates, and this is the lowest of those that ended soundly, or the simplest that ties with it."}, "in_the_perfect_crystal": [{"form": "in place of Al", "r²SCAN": {"site_without_the_guest": {"neighbours": "4 Sc at a mean 2.89 Å and 8 Al at a mean 2.89 Å", "Voronoi_volume_A3": 17.1}, "guest_to_neighbours_A": {"Al": [2.79, 2.79, 2.79, 2.79, 2.8, 2.8, 2.8, 2.8], "Sc": [2.92, 2.92, 2.92, 2.92]}, "guest_Voronoi_volume_A3": 16.1, "largest_move_of_the_host_A": 0.1, "guest_Bader_charge_e": -2.04}}], "at_the_boundary": [{"form": "in place of Al, 0.9 Å from the plane", "such_places_per_nm2": 1.89, "r²SCAN": {"site_without_the_guest": {"neighbours": "8 Al at a mean 2.74 Å and 2 Sc at a mean 3.01 Å", "Voronoi_volume_A3": 16.8}, "guest_to_neighbours_A": {"Al": [2.58, 2.63, 2.63, 2.67, 2.7, 2.7, 2.7, 2.72], "Sc": [3.05, 3.06, 3.74]}, "guest_Voronoi_volume_A3": 15.8, "largest_move_of_the_host_A": 0.13, "guest_Bader_charge_e": -3.94, "segregation_energy_eV": -1.5}}, {"form": "in place of Al, 2.5 Å from the plane", "such_places_per_nm2": 1.89, "r²SCAN": {"site_without_the_guest": {"neighbours": "9 Al at a mean 2.86 Å and 3 Sc at a mean 3.00 Å", "Voronoi_volume_A3": 17.0}, "guest_to_neighbours_A": {"Al": [2.63, 2.63, 2.75, 2.75, 2.76, 2.8, 2.8, 2.81, 2.83], "Sc": [2.95, 2.95, 3.12]}, "guest_Voronoi_volume_A3": 15.7, "largest_move_of_the_host_A": 0.12, "segregation_energy_eV": -1.03}}, {"form": "in place of Al, 1.2 Å from the plane", "such_places_per_nm2": 1.89, "r²SCAN": {"site_without_the_guest": {"neighbours": "8 Al at a mean 2.86 Å and 3 Sc at a mean 3.01 Å", "Voronoi_volume_A3": 18.1}, "guest_to_neighbours_A": {"Al": [2.68, 2.68, 2.69, 2.7, 2.78, 2.86, 2.86, 2.93, 3.25], "Sc": [2.96, 2.96, 3.26]}, "guest_Voronoi_volume_A3": 16.9, "largest_move_of_the_host_A": 0.19, "guest_Bader_charge_e": -2.83, "segregation_energy_eV": -0.67}}, {"form": "in place of Al, 1.9 Å from the plane", "such_places_per_nm2": 1.89, "r²SCAN": {"site_without_the_guest": {"neighbours": "8 Al at a mean 2.83 Å and 4 Sc at a mean 3.05 Å", "Voronoi_volume_A3": 17.2}, "guest_to_neighbours_A": {"Al": [2.64, 2.65, 2.72, 2.73, 2.82, 2.82, 2.83, 2.83], "Sc": [2.92, 2.98, 3.11, 3.11]}, "guest_Voronoi_volume_A3": 16.1, "largest_move_of_the_host_A": 0.13, "guest_Bader_charge_e": -2.81, "segregation_energy_eV": -0.42}}, {"form": "in place of Al, 3.3 Å from the plane", "such_places_per_nm2": 1.89, "r²SCAN": {"site_without_the_guest": {"neighbours": "9 Al at a mean 2.89 Å and 3 Sc at a mean 2.88 Å", "Voronoi_volume_A3": 16.9}, "guest_to_neighbours_A": {"Al": [2.62, 2.78, 2.78, 2.8, 2.81, 2.82, 2.83, 2.84, 2.84], "Sc": [2.9, 2.92, 2.93]}, "guest_Voronoi_volume_A3": 15.9, "largest_move_of_the_host_A": 0.14, "guest_Bader_charge_e": -2.63, "segregation_energy_eV": -0.35}}, {"form": "in place of Al, 2.2 Å from the plane", "such_places_per_nm2": 1.89, "r²SCAN": {"site_without_the_guest": {"neighbours": "8 Al at a mean 2.84 Å and 3 Sc at a mean 2.97 Å", "Voronoi_volume_A3": 17.7}, "guest_to_neighbours_A": {"Al": [2.68, 2.68, 2.69, 2.69, 2.86, 2.86, 2.88, 2.88, 3.21], "Sc": [2.89, 3.05, 3.1]}, "guest_Voronoi_volume_A3": 16.8, "largest_move_of_the_host_A": 0.22, "guest_Bader_charge_e": -2.51, "segregation_energy_eV": -0.22}}, {"form": "in place of Al, 0.6 Å from the plane (the tightest site)", "such_places_per_nm2": 1.89, "r²SCAN": {"site_without_the_guest": {"neighbours": "7 Al at a mean 2.74 Å and 3 Sc at a mean 2.90 Å", "Voronoi_volume_A3": 16.5}, "guest_to_neighbours_A": {"Al": [2.6, 2.62, 2.62, 2.72, 2.74, 2.75, 2.78], "Sc": [2.81, 2.92, 2.93]}, "guest_Voronoi_volume_A3": 15.7, "largest_move_of_the_host_A": 0.16, "guest_Bader_charge_e": -3.21, "segregation_energy_eV": 0.09}}, {"form": "in place of Al, 0.7 Å from the plane (the roomiest site)", "such_places_per_nm2": 1.89, "r²SCAN": {"site_without_the_guest": {"neighbours": "6 Al at a mean 2.78 Å and 4 Sc at a mean 3.04 Å", "Voronoi_volume_A3": 18.7}, "guest_to_neighbours_A": {"Al": [2.54, 2.65, 2.72, 2.73, 2.73, 2.73], "Sc": [2.84, 2.92, 3.22, 3.22]}, "guest_Voronoi_volume_A3": 17.4, "largest_move_of_the_host_A": 0.11, "guest_Bader_charge_e": -3.12, "segregation_energy_eV": 0.25}}], "lowest_form": {"segregation_energy_eV": {"r²SCAN": -1.5, "PBEsol": -1.41, "RPBE": -1.32}, "agreement": "The methods agree on the sign. In r²SCAN, PBEsol and RPBE the boundary binds the guest. They span 0.18 eV, or 12% of the largest."}, "cohesion": {"method": "The cell is parted at the weakest cut that was found for the clean boundary (others may be as weak) by 13 Å of vacuum, with a dipole correction, and relaxed. The change in the work of separation is the guest's energy on the faces less that in its lowest form at the boundary (Rice and Wang's measure), so a positive one strengthens it and a negative one embrittles it. This is ideal brittle parting, with no plasticity, and it matters only as far as the guest gathers there. r²SCAN relaxed 3 of the potential's forms on the faces.", "lab_check": "Too few measurements could be compared to pass or fail our changes to cohesion in conducting compounds. r²SCAN had the right sign for 0 of 2 guests that mechanical tests find to strengthen NiAl's boundaries, or for 2 of 2 with the guest left where the cut finds it. No other compound was checked.", "with_the_guest_in_its_lowest_form_on_or_just_under_either_face": {"form": "in place of Al, 2.9 Å beneath the outermost plane of a face that ends in Al and Sc", "r²SCAN": {"site_without_the_guest": {"neighbours": "9 Al at a mean 2.85 Å and 3 Sc at a mean 2.96 Å", "Voronoi_volume_A3": 16.8}, "guest_to_neighbours_A": {"Al": [2.73, 2.73, 2.73, 2.73, 2.73, 2.78, 2.82, 2.82, 2.85], "Sc": [2.88, 2.97, 2.97]}, "guest_Voronoi_volume_A3": 15.7, "largest_move_of_the_host_A": 0.17, "guest_Bader_charge_e": -3.21, "change_in_work_function_eV": 0.05, "segregation_energy_eV": -0.58}, "change_in_work_of_separation_eV_per_guest": {"r²SCAN": 0.92, "PBEsol": 0.88, "RPBE": 0.85}, "at_this_coverage": {"r²SCAN": {"J_m2": 0.14, "percent_of_the_clean_work": 6.0}}, "agreement": "The methods agree on the sign. In r²SCAN, PBEsol and RPBE it raises the work of separation of the boundary. They span 0.07 eV, or 8% of the largest."}, "with_the_guest_left_where_that_cut_finds_it": {"form": "in place of Al, 1.5 Å beneath the outermost plane of a face that ends in Al and Sc, though open to the vacuum", "r²SCAN": {"site_without_the_guest": {"neighbours": "6 Al at a mean 2.77 Å and 2 Sc at a mean 2.91 Å"}, "guest_off_that_site_A": 0.42, "guest_to_neighbours_A": {"Al": [2.55, 2.61, 2.61, 2.61, 2.62, 2.62], "Sc": [2.81, 2.81]}, "largest_move_of_the_host_A": 0.22, "guest_Bader_charge_e": -4.12, "change_in_work_function_eV": 0.03, "segregation_energy_eV": -0.37}, "change_in_work_of_separation_eV_per_guest": {"r²SCAN": 1.13, "PBEsol": 1.07, "RPBE": 1.03}, "at_this_coverage": {"r²SCAN": {"J_m2": 0.17, "percent_of_the_clean_work": 7.3}}, "agreement": "The methods agree on the sign. In r²SCAN, PBEsol and RPBE it raises the work of this parting, which isn't the easiest. They span 0.10 eV, or 9% of the largest."}}, "structure": {"about": "The lowest form at the boundary, relaxed in r²SCAN, in Å, from the guest outwards. The boundary is normal to z.", "cell": [[8.173, 0.0, 0.0], [4.087, 12.923, 0.0], [0.0, 0.0, 29.149]], "atoms": "W 0.00 0.00 0.00; Al 0.00 1.24 2.27; Al 2.04 -0.74 1.49; Al -2.04 -0.74 1.49; Al 0.00 -2.54 0.82; Al 0.00 -0.14 -2.69; Al 2.01 1.79 0.18; Al -2.01 1.79 0.18; Al 0.00 2.26 -1.52; Sc 2.01 -1.81 -1.42; Sc -2.01 -1.81 -1.41; Sc 0.00 -1.36 3.49; Sc 0.00 3.78 0.90; Al -4.09 -0.03 -0.15; Al 2.05 1.70 -3.30; Al -2.06 1.70 -3.30; Al 0.00 -4.04 -1.40; Al 2.05 0.58 4.14; Al -2.06 0.58 4.14; Al 0.00 -2.71 -3.83; Al 2.05 3.16 2.82; Al -2.05 3.16 2.82; Al 2.05 -3.27 2.79; Al -2.05 -3.27 2.79; Al 4.09 1.22 2.24; Al -4.09 -2.57 0.83; Al 4.08 2.32 -1.57; Al -4.09 -0.12 -2.81; Al 2.05 -4.54 0.17; Al -2.06 -4.54 0.17; Sc 2.04 4.36 -1.81; Sc -2.05 4.36 -1.81; Sc 2.03 -0.83 -4.69; Sc -2.04 -0.83 -4.69; Al 0.00 3.63 -3.94; Al 0.00 1.11 -5.26; Sc 0.00 2.52 4.76; Sc -4.09 -1.36 3.49; Sc 0.00 -5.19 2.16; Sc 4.09 3.76 0.90; Al -4.09 -3.96 -1.42; Al 0.00 -0.07 6.08; Sc 2.05 -4.76 -3.24; Sc -2.05 -4.76 -3.24; Al 2.04 -2.01 5.43; Al -2.04 -2.01 5.43; Al 0.00 5.12 3.45; Al 0.00 -3.93 4.77; Al -4.09 -2.72 -3.84; Al 2.05 5.74 1.40; Al -2.05 5.74 1.40; Al 0.00 6.38 -0.39; Al 0.00 -1.49 -6.56; Al 4.08 3.65 -3.96; Sc 4.09 2.54 4.78; Al 4.08 1.12 -5.30; Al 0.00 6.16 -2.92; Sc 2.03 3.04 -5.94; Sc -2.04 3.04 -5.94; Sc -4.09 -5.23 2.18; Al 2.04 -3.42 -5.86; Al -2.04 -3.42 -5.86; Al 2.04 1.88 6.70; Al -2.04 1.88 6.70; Al 2.04 4.47 5.39; Al -2.04 4.47 5.39; Al -4.09 -0.07 6.07; Al 4.09 5.12 3.43; Al -4.09 -3.93 4.77; Al 2.04 -5.86 4.10; Al -2.04 -5.87 4.10; Al 0.00 -5.31 -5.24; Al 2.04 5.58 -4.59; Al -2.05 5.58 -4.59; Al 2.03 0.47 -7.23; Al -2.04 0.47 -7.23; Al 4.09 6.34 -0.37; Sc 0.00 -2.64 7.39; Al -4.09 -1.48 -6.56; Al 4.08 6.18 -2.92; Al 0.00 4.99 -6.54; Al 0.00 2.41 -7.87; Al 0.00 3.83 7.33; Al -2.04 -0.70 8.03; Al 2.04 -0.71 8.04; Al 2.04 -4.57 6.70; Al -2.04 -4.57 6.70; Al -4.09 -5.32 -5.25; Sc 0.00 1.25 8.64; Sc 0.00 6.42 6.06; Sc -4.09 -2.64 7.39; Al 0.00 -4.06 -7.86; Sc 2.04 -2.12 -8.50; Sc -2.05 -2.12 -8.50; Al 0.00 -0.18 -9.17; Al 4.08 4.99 -6.54; Al 4.08 2.41 -7.87; Al 4.08 3.83 7.33; Sc 2.04 -5.99 -7.19; Sc -2.04 -5.99 -7.19; Sc 4.09 1.25 8.63; Sc 4.09 6.41 6.06; Al -4.09 -4.06 -7.86; Al 2.04 4.35 -8.50; Al -2.05 4.35 -8.50; Al 2.04 3.17 9.27; Al -2.04 3.17 9.27; Al -4.09 -0.18 -9.17; Al 0.00 -1.30 9.98; Al 2.04 5.78 8.00; Al -2.04 5.78 8.00; Al -2.04 -3.32 9.33; Al 2.04 -3.32 9.33; Al 0.00 -5.21 8.71; Sc 2.04 1.76 -9.82; Sc -2.05 1.76 -9.82; Al 0.00 -2.76 -10.46; Al 2.04 0.62 10.62; Al -2.05 0.62 10.62; Al -4.09 -1.30 9.98; Al -4.09 -5.21 8.70; Al 2.04 -4.70 -9.79; Al -2.05 -4.70 -9.79; Al 0.00 3.71 -10.45; Al 0.00 6.29 -9.14; Sc 0.00 5.11 9.87; Al 2.04 -0.83 -11.12; Al -2.05 -0.83 -11.12; Al -4.09 -2.76 -10.46; Al 0.00 2.59 11.28; Al 0.00 1.13 -11.76; Al 4.09 3.71 -10.46; Al 4.09 6.30 -9.14; Sc 4.09 5.11 9.87; Sc 0.00 -3.88 11.33; Al 2.04 -1.89 11.66; Al -2.04 -1.89 11.66; Al 4.09 2.59 11.29; Al 2.04 -5.92 10.73; Al -2.04 -5.92 10.73; Al 4.08 1.13 -11.76; Sc 2.04 5.66 -11.07; Sc -2.04 5.66 -11.07; Sc -4.09 -3.88 11.33; Al 2.04 4.40 11.76; Al -2.04 4.40 11.76; Sc 0.00 -0.08 12.77; Al 2.04 3.07 -12.35; Al -2.04 3.07 -12.35; Al 0.00 -5.35 -11.76; Sc 2.04 -3.42 -12.39; Sc -2.04 -3.42 -12.39; Al 0.00 -1.47 -13.18; Al 2.04 1.96 12.99; Al -2.04 1.96 12.99; Sc -4.09 -0.08 12.77; Al -4.09 -5.35 -11.76; Sc 2.04 0.49 -13.66; Sc -2.04 0.49 -13.66; Al -4.09 -1.47 -13.18; Al 0.00 5.06 -13.11; Al 2.04 -4.66 13.16; Al -2.04 -4.66 13.16; Sc 0.00 6.13 13.12; Al 2.04 -2.10 14.19; Al -2.04 -2.10 14.19; Al 0.00 2.43 -14.37; Al 4.09 5.07 -13.11; Al 0.00 -4.10 -14.40; Sc 4.09 6.13 13.12; Al 4.09 2.43 -14.37; Al 2.04 -6.06 -13.75; Al -2.04 -6.06 -13.75; Al 2.04 4.32 14.40; Al -2.04 4.32 14.40; Al -4.09 -4.10 -14.40"}, "run_times": ["relaxations with the learned potential PET-MAD, which propose the guest's sites, 3 runs (108 to 176 atoms): 112 to 378 s each on 16 vCPUs (Intel Xeon).", "r²SCAN relaxation, 17 runs (108 to 176 atoms): 29 to 612 s each on 8 vCPUs (AMD EPYC, AMD EPYC 9755, Intel Xeon).", "r²SCAN single point, with a search for lower electronic states, in the DFT code, 2 runs (108 atoms): 216 to 270 s each on 8 vCPUs (AMD EPYC).", "PBEsol stresses of the perfect crystal, for its lattice, in the DFT code (4 atoms): 5 s on 16 vCPUs (AMD EPYC).", "PBEsol single point, with a search for lower electronic states, in the DFT code, 2 runs (108 atoms): 108 to 139 s each on 8 vCPUs (AMD EPYC).", "RPBE stresses of the perfect crystal, for its lattice, in the DFT code (4 atoms): 5 s on 16 vCPUs (AMD EPYC).", "RPBE single point, with a search for lower electronic states, in the DFT code, 2 runs (108 atoms): 106 to 183 s each on 8 vCPUs (AMD EPYC).", "r²SCAN single point, with a search for lower electronic states, in the DFT code, 2 runs (176 atoms): 31 to 44 s each on one H200.", "r²SCAN single point, with a search for lower electronic states, in the DFT code, 10 runs (176 atoms): 440 to 2,863 s each on 16 vCPUs (AMD EPYC, Intel Xeon).", "PBEsol single point, with a search for lower electronic states, in the DFT code, 3 runs (176 atoms): 336 to 689 s each on 16 vCPUs (AMD EPYC, Intel Xeon).", "RPBE single point, with a search for lower electronic states, in the DFT code, 2 runs (176 atoms): 293 to 493 s each on 16 vCPUs (AMD EPYC, Intel Xeon).", "PBEsol single point, with a search for lower electronic states, in the DFT code, 2 runs (176 atoms): 31 to 37 s each on one H100.", "RPBE single point, with a search for lower electronic states, in the DFT code, 3 runs (176 atoms): 30 to 31 s each on one H100."]}